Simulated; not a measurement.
{"formula": "CdSO3", "space_group": "P2_1/c", "property": "refractive index and optical absorption", "method": {"name": "r²SCAN by independent particles, moved to HSE06's gap, without excitons, local fields, phonons or spin–orbit coupling", "program": "dft", "known_error": "In our tests on 54 crystals with direct gaps over 1.2 eV, it missed the refractive index measured below the gap by 3% on average, while Abbe numbers were about a quarter too high, and absorption near the edge was often only half the measured."}, "notes": ["Coordinates of k are in the reciprocal axes of the conventional cell.", "The remaining notes are on the crystal's structure and ground state.", "The gap in r²SCAN is typically 20 to 30% too narrow, by our tests."], "values": {"refractive_index_at_long_wavelengths": 1.81, "electronic_permittivity": 3.26, "refractive_index_at_589_nm": 1.83, "refractive_index_at_589_nm_by_polarisation": {"at 46° from c": 1.8, "along b": 1.84, "at 41° from a": 1.86}, "birefringence_at_long_wavelengths": 0.052, "birefringence_at_589_nm": 0.051, "abbe_number": 41, "onset_of_direct_absorption_at_1_per_μm_eV": 5.26, "onset_above_band_gap_eV": 0.34, "onset_of_direct_absorption_at_10_per_μm_eV": 5.56, "direct_absorption_at_589_nm_per_μm": 0, "efficiency_of_an_ideal_solar_cell_0.5_μm_thick_by_direct_absorption_percent": 0.0}, "structure": {"cell": {"a": 4.457, "b": 8.681, "c": 7.203, "beta": 95.02}, "sites": [["Cd", "4e", 0.2412, 0.2107, 0.4887], ["S", "4e", 0.265, 0.5789, 0.2852], ["O", "4e", 0.0683, 0.1089, 0.1906], ["O", "4e", 0.2972, 0.0969, 0.7733], ["O", "4e", 0.286, 0.6311, 0.0814]], "relaxed_in": "r²SCAN", "starting_structure": "a calculated one from the Materials Project"}, "ground_state": {"method": "r²SCAN", "program": "dft", "energy_above_hull_meV_per_atom": 106, "magnetic_order": "none"}, "notes_on_the_results": {"notes": ["Every transition is moved up by 1.01 eV, which makes the least direct gap 5.23 eV, as in HSE06. The band gap in HSE06 is 4.93 eV, and without phonons nothing is absorbed between the two.", "The transition across r²SCAN's least direct gap, at a point near k = (0.28, 0, 0.28), is weak: its Kane energy 2|p|²/m is 0.47 eV, as a mean over polarisations. The first transition at that point whose mean Kane energy is 1 eV or more lies 1.65 eV higher.", "Some polarisation reaches 1 per μm at 5.23 eV, and at 5.72 eV all of them do, a spread of 0.49 eV. The first polarisation lies along b and the last at 39° from c, 90° apart.", "Up to 12 eV, the mean ε₂, smoothed by 0.1 eV, has peaks of 3.7 at 7.9 eV and 2.6 at 10.8 eV.", "The onsets share the error of HSE06's gap. In our tests on crystals other than halides to which it gave 4 to 6 eV, HSE06 missed 14 measured band gaps by 0.4 eV on average, nearly always too narrow, and 28 edges of absorption by as much, either way."]}, "run_times": {"this_property": ["HSE06 single point with band energies (20 atoms, 24 k-points, bands at 5 k-points): 15 s on 16 vCPUs (AMD EPYC).", "r²SCAN single point with independent-particle optics (20 atoms, 60 k-points, 30-point k-mesh for the optics, 148 bands, k·p interpolation between the k-points): 62 s on 4 vCPUs (AMD EPYC).", "r²SCAN single point with independent-particle optics (20 atoms, 60 k-points, 1 k-point for the optics, 35 empty bands): 25 s on 4 vCPUs (AMD EPYC).", "Together these used 9.8 vCPU-minutes."]}}